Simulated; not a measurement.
{"formula": "LaAl12O19", "space_group": "P6_3mc", "property": "orbital make-up of the electronic states", "method": {"name": "r²SCAN, with Löwdin's projections of the states", "program": "our DFT code", "known_error": "In our tests on 61 crystals, our DFT code and VASP agreed within 0.05 eV on a centre and 1 point on a share nine times in ten, but another choice of orbitals often changes a share by 10 to 60% of itself, and typically moves a centre by 0.1 eV, or by 0.3 for an early metal's d and 0.7 for a metal's p."}, "notes": ["Our DFT code projects the states on free atoms' orbitals, made orthogonal by Löwdin's method, and our own script averages over energy, so counts and shares are approximate.", "A shell's centre is the mean energy of the middle 80% of its filled states, over all its element's atoms, and its marks are the means around their 10% and 90% points. Its count includes its share of the bonds, so a formally empty shell has one too.", "Energies are from the Fermi level, and states are counted down to −12 eV. A shell may have gaps between its marks, so its centre is a mean and needn't be a level. Weight in a distant band can pull a mark far out, and the centre too.", "Densities of states are of both spins, and are converged to about 5%, except beside narrow peaks and in dips. Those at the Fermi level are averaged over about 0.1 eV, so beside a steep edge they take in its tail.", "The rest of the states lies in shells that aren't named, such as most elements' outer s, or in no orbital, as between the atoms. Most metals' empty p shells aren't projected on, so their neighbours' counts and shares take in part of that weight.", "The d shell of La is wide enough to take in part of the neighbours' states, so its weight in the filled states and at the Fermi level can be too high.", "The f shell of La is empty in the free atom, so its count is mixed in from other states, and its weight in the filled states and at the Fermi level depends much on the projection.", "The remaining notes are on the crystal's structure and ground state.", "Without a U, r²SCAN can turn an insulating oxide or halide with moments into a metal.", "r²SCAN can give a metal moments that are too large, or that the real one lacks, and can choose the wrong order."], "caution": "Some of these results are doubtful; see the notes after them.", "values": {"filled_shells": {"La 5d": {"electrons_per_atom": 1.1, "centre_eV": -7.29, "lower_mark_eV": -10.7, "upper_mark_eV": -0.3}, "La 4f": {"electrons_per_atom": 0.4, "centre_eV": -1.91, "lower_mark_eV": -8.2, "upper_mark_eV": 0.0}, "Al 3p": {"electrons_per_atom": 0.6, "centre_eV": -9.97, "lower_mark_eV": -11.7, "upper_mark_eV": -8.0}, "O 2p": {"electrons_per_atom": 4.5, "centre_eV": -8.84, "lower_mark_eV": -11.1, "upper_mark_eV": -7.1}}, "states_at_the_fermi_level_per_eV_per_atom": 0.11, "mean_states_per_eV_per_atom_in_ranges_from_the_fermi_level": {"−1.5 to 0 eV": 0.021, "−0.3 to 0 eV": 0.069, "0 to 0.3 eV": 0.063, "0 to 1.5 eV": 0.42}, "shares_at_the_fermi_level_percent": {"La 4f": 49, "La 5d": 16, "Al 3p": 8, "O 2p": 7, "the rest": 19}, "states_at_the_fermi_level_per_eV_per_atom_of_its_element": {"La 5d": 0.54, "La 4f": 1.68, "Al 3p": 0.023, "O 2p": 0.013}}, "structure": {"cell": {"a": 5.584, "c": 22.158}, "sites": [["La", "2b", "1/3", "2/3", -0.0001], ["Al", "2a", 0, 0, 0.0149], ["Al", "2a", 0, 0, 0.2513], ["Al", "2b", "1/3", "2/3", 0.2781], ["Al", "2b", "1/3", "2/3", 0.4416], ["Al", "2b", "1/3", "2/3", 0.5612], ["Al", "2b", "1/3", "2/3", 0.7244], ["Al", "6c", 0.1673, 0.8327, 0.8593], ["Al", "6c", 0.1692, 0.8308, 0.1438], ["O", "2a", 0, 0, 0.1019], ["O", "2a", 0, 0, 0.3968], ["O", "2b", "1/3", "2/3", 0.1956], ["O", "2b", "1/3", "2/3", 0.8069], ["O", "6c", 0.1545, 0.8455, 0.6985], ["O", "6c", 0.1557, 0.8443, 0.3023], ["O", "6c", 0.1815, 0.8185, 0.5022], ["O", "6c", 0.4968, 0.5032, 0.1028], ["O", "6c", 0.4969, 0.5031, 0.9002]], "relaxed_in": "r²SCAN", "starting_structure": "a calculated one from the Materials Project"}, "ground_state": {"method": "r²SCAN", "program": "our DFT code", "energy_above_hull_meV_per_atom": 68, "magnetic_order": "ferromagnetic", "kind_of_order_is_decided_in_this_method": false}, "notes_on_the_results": {"notes": ["What a shell has below the lowest energy that is counted, as in the 2s bands of N, O and F, is left out, so its count can be short. That limit may run through a band here, so the marks and centres of Al 3p and O 2p may depend on it.", "Within 1.5 eV of the Fermi level the density of states, per eV and atom and averaged over about 0.1 eV, is highest (0.71) at +0.70 eV. Unaveraged, it is under 0.002, as in a gap or a very light band, from about −6.48 to −0.83 eV.", "The remaining notes are on the crystal's structure and ground state.", "The magnetic order is undecided, since the lowest states are too close to rank with confidence.", "A distortion to a lower symmetry strains the crystal by up to 0.6% and shifts atoms by up to 0.08 Å, which is averaged out in the structure that is given.", "The ground state's Fermi level lies about 0.8 eV above a gap of about 5.7 eV, with 2 electrons between them for every 64 atoms."]}, "run_times": {"this_property": ["Our DFT code, r²SCAN single point with density of states (64 atoms, 192 k-points, 588-point k-mesh for the density of states, spin-polarised): 17 min on 16 vCPUs (AMD EPYC)."]}}